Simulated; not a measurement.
{"formula": "WCrRh6", "space_group": "P4/mmm", "property": "plasma frequency and Fermi velocity", "method": {"name": "r²SCAN", "program": "The DFT code and BoltzTraP2 26.3.1", "known_error": "In our tests on 28 metals, its plasma frequencies missed the measured ones by 13% in the median and were mostly too high, most of all in the magnets Fe and FeSn, at 1.7 and 2.6 times the measured."}, "notes": ["BoltzTraP2 interpolated the bands from 2873 irreducible k-points. The sums over the Fermi surface are at 300 K, without spin–orbit coupling. The plasma frequency is Drude's, unscreened. All electrons are taken to have one mean free path λ, which isn't calculated. Correlations that make electrons heavier are left out.", "These are the figures of the magnetic order that is given, and can change much with that order.", "The remaining notes are on the crystal's structure and ground state.", "r²SCAN puts the magnetic metals Cr, Fe and Co too low in energy beside many of their compounds, so one that has been made can seem unstable, most of all where that element is among its competing phases.", "A non-collinear magnetic order, of which none was calculated, may be lower.", "r²SCAN can give a metal moments that are too large, or that the real one lacks, and can choose the wrong order."], "structure": {"cell": {"a": 5.39, "c": 3.813}, "sites": [["W", "1a", 0, 0, 0], ["Cr", "1c", 0.5, 0.5, 0], ["Rh", "2f", 0, 0.5, 0], ["Rh", "4k", 0.2487, 0.2487, 0.5]], "relaxed_in": "r²SCAN", "starting_structure": "a calculated one from the Alexandria database"}, "values": {"plasma_frequency_eV": 5.57, "rms_fermi_velocity_1e5_m_per_s": 4.6, "resistivity_times_mean_free_path_1e-16_ohm_m2": 8.03, "lowest_plasma_frequency_eV": 5.42, "highest_plasma_frequency_eV": 5.64, "resistivity_times_mean_free_path_along_best_axis_1e-16_ohm_m2": 7.99, "resistivity_times_mean_free_path_along_worst_axis_1e-16_ohm_m2": 8.11, "spin_polarisation_of_current_percent": 4}, "ground_state": {"method": "r²SCAN", "program": "dft", "energy_above_hull_meV_per_atom": 8, "magnetic_order": "ferromagnetic"}, "notes_on_the_results": {"notes": ["The plasma frequency is 5.64 eV in the ab plane and 5.42 along c, with a root mean square of 5.57.", "The resistivity times λ is 7.99 × 10⁻¹⁶ Ω m² in the ab plane and 8.11 along c, with a harmonic mean of 8.03.", "The mean plasma frequency is 4.01 eV for the majority spin and 3.87 eV for the minority spin, which add in squares. In these sums the two spins have 0.53 and 0.25 states per eV and atom, with root-mean-square velocities of 4.00 and 5.67 × 10⁵ m/s. With one relaxation time, the current's spin polarisation is 4%, in favour of the majority spin."]}, "run_times": {"this_property": ["r²SCAN single point with band energies, 16 runs (8 atoms, 784 k-points, spin-polarised): from 8 s (bands at 80 k-points) to 38 s (bands at 479 k-points) on 16 vCPUs, summing to 5.2 min.", "BoltzTraP2, band interpolation and Boltzmann transport, 5 runs (8 atoms, 18 bands): from 8 s (80 irreducible k-points) to 71 s (2,873 irreducible k-points) on 4 vCPUs (Intel Xeon), summing to 2.1 min.", "Together these used 93 vCPU-minutes."]}}